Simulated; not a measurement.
{"formula": "La2Ni4AgSn3", "space_group": "P-4m2", "property": "Mössbauer parameters", "of": {"nucleus": "119Sn"}, "method": {"name": "r²SCAN", "program": "dft", "known_error": "In our tests its isomer shifts missed 27 measured ones by 0.12 mm/s on average, and its splittings were typically a quarter off, and too large for tin(II)."}, "notes": ["The parameters are for atoms at rest. Velocities are for the γ ray of 23.87 keV. The splitting has the sign of eQVzz, for the excited level's tabulated quadrupole moment Q of −132 mb (Stone, IAEA, INDC(NDS)-0833, 2021). A site's number counts its element's sites in the structure's order.", "The isomer shift is against CaSnO₃ or SnO₂, from the density at the nucleus by a straight line that is fitted to the measured shifts of 27 sites. How well it ranks similar crystals hasn't been tested.", "Spin–orbit coupling is left out, which can move the gradients at and beside Sn. In our tests it moved some heavy elements' by next to nothing, and Bi's in Bi₂Se₃ by over half."], "structure": {"cell": {"a": 4.456, "c": 10.07}, "sites": [["La", "2g", 0, 0.5, 0.2452], ["Ni", "1a", 0, 0, 0], ["Ni", "1b", 0.5, 0.5, 0], ["Ni", "2g", 0, 0.5, 0.6283], ["Ag", "1c", 0.5, 0.5, 0.5], ["Sn", "1d", 0, 0, 0.5], ["Sn", "2g", 0, 0.5, 0.8765]], "relaxed_in": "r²SCAN", "starting_structure": "a calculated one from the Alexandria database"}, "values": {"sites": {"Sn1": {"isomer_shift_mm_per_s": 1.75, "quadrupole_splitting_mm_per_s": 0.34, "Vzz_1e21_V_per_m2": -4.1, "asymmetry": 0, "Vzz_axis": "along c"}, "Sn2": {"isomer_shift_mm_per_s": 1.68, "quadrupole_splitting_mm_per_s": -0.05, "Vzz_1e21_V_per_m2": 0.61, "asymmetry": 0.53, "Vzz_axis": "at right angles to c"}}, "mean_isomer_shift_mm_per_s": 1.7}, "ground_state": {"method": "r²SCAN", "program": "dft", "energy_above_hull_meV_per_atom": 51, "magnetic_order": "none"}, "notes_on_the_results": {"notes": ["By Löwdin's projections, Sn1's valence shell holds 1.46 s and 3.22 p electrons, of which the p orbital along the axis of Vzz holds 1.06 electrons, and the two across it 1.08 each on average; Sn2's valence shell holds 1.41 s and 3.14 p electrons, of which the p orbital along the axis of Vzz holds 1.05 electrons, and the two across it 1.05 each on average. These counts move charge from anions to cations, so they compare only between sites with like neighbours, and to about 0.03 electron. In our tests an imbalance of under 0.2 electron followed the gradient poorly. In a few test crystals an s electron was worth about +3.6 mm/s of shift, and a p electron −0.4."]}, "run_times": {"this_property": ["r²SCAN single point with electric field gradients, 2 runs (10 atoms): 30 s (968 k-points) and 51 s (1,960 k-points) on 16 vCPUs (AMD EPYC).", "r²SCAN single point (10 atoms, 432 k-points): 65 s on 4 vCPUs (AMD EPYC).", "Together these used 26 vCPU-minutes."]}}